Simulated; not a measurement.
{"formula": "Al11O15N", "space_group": "P1", "property": "dielectric response", "method": {"name": "r²SCAN perturbation theory, at 0 K", "program": "dft", "known_error": "In our tests against measurements, in r²SCAN, electronic permittivities of main-group and closed-shell compounds were typically 4% too high (65 crystals), and static ones under 20 were 4% off (85, mostly measured at room temperature)."}, "notes": ["But for a few atoms, the crystal's cell is nearly 2 copies of a smaller one. The smaller cell's bands and phonon branches are folded into this one's zone, so a gap may be direct, or a state or mode lie at Γ, only by that folding.", "The indices and the reflectance, at normal incidence, hold well below the gap and above the vibrations, and the polarisability is by Clausius and Mossotti's relation. A single permittivity is a mean over directions, and the single index and the reflectance follow from the mean electronic permittivity. The principal indices are listed lowest first, and the birefringence is their spread.", "Tensors have x along a and y in the plane of a and b, and a Born tensor is that of the atom at its site's listed position, with a row for each direction of the field. An element's sites are numbered in the structure's order.", "The listed frequencies are harmonic, at Γ and transverse, with each degenerate set given once. Stability away from Γ wasn't calculated.", "The static permittivity is for a cell that keeps its shape, so it leaves out any part from a piezoelectric strain.", "The remaining notes are on the crystal's structure and ground state.", "The gap in r²SCAN is typically 20 to 30% too narrow, by our tests."], "structure": {"cell": {"a": 5.58, "b": 5.642, "c": 7.872, "alpha": 89.85, "beta": 88.84, "gamma": 89.77}, "sites": [["Al", "1a", 0, 0, 0], ["Al", "1a", 0.0009, 0.4875, 0.0002], ["Al", "1a", 0.0145, 0.2455, 0.6168], ["Al", "1a", 0.0311, 0.7396, 0.3555], ["Al", "1a", 0.2668, 0.2421, 0.2382], ["Al", "1a", 0.2721, 0.7498, 0.7372], ["Al", "1a", 0.5007, 0.745, 0.1191], ["Al", "1a", 0.5196, 0.236, 0.8568], ["Al", "1a", 0.5343, 0.002, 0.4844], ["Al", "1a", 0.5328, 0.4884, 0.4743], ["Al", "1a", 0.7596, 0.7499, 0.738], ["O", "1a", 0.0163, 0.9745, 0.7453], ["O", "1a", 0.0171, 0.5157, 0.7461], ["O", "1a", 0.035, 0.4869, 0.2278], ["O", "1a", 0.0365, 0.9951, 0.2283], ["O", "1a", 0.242, 0.7405, 0.978], ["O", "1a", 0.2484, 0.2436, 0.9927], ["O", "1a", 0.2812, 0.2465, 0.4818], ["O", "1a", 0.283, 0.7342, 0.4968], ["O", "1a", 0.497, 0.4889, 0.245], ["O", "1a", 0.4975, 0.9958, 0.2508], ["O", "1a", 0.5161, 0.5079, 0.7297], ["O", "1a", 0.7531, 0.2488, 0.4987], ["O", "1a", 0.7619, 0.7383, 0.4896], ["O", "1a", 0.7754, 0.7425, 0.9853], ["O", "1a", 0.7877, 0.2458, 0.972], ["N", "1a", 0.5149, 0.9737, 0.727]], "relaxed_in": "r²SCAN", "starting_structure": "a calculated one from the Materials Project"}, "values": {"static_permittivity": 8.81, "electronic_permittivity": 3.08, "ionic_permittivity": 5.73, "refractive_index": 1.75, "principal_refractive_indices": [1.746, 1.757, 1.759], "birefringence": 0.012, "reflectance_below_the_gap": 0.075, "electronic_polarisability_Å3_per_formula_unit": 24.2, "static_permittivity_tensor": [[8.98, 0.13, -0.21], [0.13, 8.85, -0.07], [-0.21, -0.07, 8.59]], "electronic_permittivity_tensor": [[3.06, 0, 0.02], [0, 3.09, 0], [0.02, 0, 3.07]], "born_charges_e": [{"site": "Al1", "mean": 2.94, "tensor": [[2.86, -0.01, 0.17], [-0.01, 3.01, 0], [0.18, 0, 2.96]]}, {"site": "Al2", "mean": 2.95, "tensor": [[2.83, 0.01, 0.17], [0.01, 3.08, 0.02], [0.17, 0, 2.93]]}, {"site": "Al3", "mean": 2.89, "tensor": [[3.05, 0, -0.07], [-0.01, 2.91, -0.04], [-0.14, -0.03, 2.72]]}, {"site": "Al4", "mean": 2.84, "tensor": [[2.94, 0, -0.15], [0, 2.62, 0], [-0.09, -0.03, 2.95]]}, {"site": "Al5", "mean": 2.97, "tensor": [[2.65, 0.01, 0.18], [0.01, 3.26, 0], [0.22, 0.02, 3.0]]}, {"site": "Al6", "mean": 2.83, "tensor": [[2.98, 0.03, -0.16], [0.06, 2.75, 0.01], [-0.14, 0.03, 2.75]]}, {"site": "Al7", "mean": 2.85, "tensor": [[2.9, 0, -0.15], [0, 2.63, -0.03], [-0.09, -0.04, 3.03]]}, {"site": "Al8", "mean": 2.74, "tensor": [[2.79, 0.01, -0.07], [0.01, 2.82, 0.01], [-0.14, 0.04, 2.61]]}, {"site": "Al9", "mean": 2.9, "tensor": [[2.72, 0.03, 0.16], [0.03, 2.99, 0.02], [0.18, 0, 2.99]]}, {"site": "Al10", "mean": 2.95, "tensor": [[2.8, -0.02, 0.16], [-0.02, 3.08, -0.01], [0.17, 0, 2.95]]}, {"site": "Al11", "mean": 2.84, "tensor": [[2.99, -0.03, 0.19], [-0.06, 2.82, 0], [0.14, 0.02, 2.71]]}, {"site": "O1", "mean": -2.0, "tensor": [[-2.1, 0.01, 0], [0.02, -2.05, 0.15], [0.01, 0.16, -1.85]]}, {"site": "O2", "mean": -1.98, "tensor": [[-1.89, -0.02, 0], [-0.01, -2.15, -0.15], [0.01, -0.16, -1.89]]}, {"site": "O3", "mean": -1.92, "tensor": [[-1.64, 0.25, -0.07], [0.25, -1.98, -0.22], [-0.09, -0.21, -2.13]]}, {"site": "O4", "mean": -1.89, "tensor": [[-1.63, -0.26, -0.06], [-0.24, -1.94, 0.21], [-0.09, 0.22, -2.1]]}, {"site": "O5", "mean": -1.99, "tensor": [[-2.08, -0.03, -0.09], [-0.04, -1.83, 0.04], [-0.09, 0.05, -2.07]]}, {"site": "O6", "mean": -2.01, "tensor": [[-2.07, 0.03, 0.23], [0.04, -1.92, -0.05], [0.21, -0.04, -2.04]]}, {"site": "O7", "mean": -2.01, "tensor": [[-2.07, 0.03, 0.14], [0.02, -1.92, 0.06], [0.14, 0.04, -2.04]]}, {"site": "O8", "mean": -2.01, "tensor": [[-2.09, -0.05, -0.21], [-0.03, -1.84, -0.07], [-0.22, -0.08, -2.1]]}, {"site": "O9", "mean": -1.89, "tensor": [[-1.6, -0.25, -0.06], [-0.24, -1.97, 0.22], [-0.09, 0.21, -2.1]]}, {"site": "O10", "mean": -1.9, "tensor": [[-1.61, 0.24, -0.08], [0.24, -1.95, -0.21], [-0.1, -0.22, -2.14]]}, {"site": "O11", "mean": -2.02, "tensor": [[-1.8, 0.03, 0], [0, -2.4, 0.16], [0.01, 0.17, -1.85]]}, {"site": "O12", "mean": -1.9, "tensor": [[-2.19, -0.05, -0.24], [-0.03, -2.0, 0.06], [-0.21, 0.06, -1.52]]}, {"site": "O13", "mean": -2.02, "tensor": [[-2.18, 0.05, 0.24], [0.04, -1.84, -0.07], [0.24, -0.07, -2.05]]}, {"site": "O14", "mean": -2.01, "tensor": [[-2.18, 0.03, 0.11], [0.04, -1.82, 0.04], [0.12, 0.05, -2.02]]}, {"site": "O15", "mean": -1.91, "tensor": [[-2.21, -0.04, -0.34], [-0.05, -1.99, -0.04], [-0.31, -0.05, -1.54]]}, {"site": "N", "mean": -2.23, "tensor": [[-2.16, -0.01, -0.01], [0, -2.36, -0.11], [0, -0.13, -2.17]]}], "infrared_active_frequencies_cm-1": [208, 220, 226, 233, 247, 259, 262, 274, 282, 286, 298, 306, 313, 320, 323, 330, 334, 347, 350, 354, 358, 365, 366, 377, 380, 389, 397, 399, 406, 410, 414, 425, 448, 458, 466, 474, 477, 489, 500, 503, 510, 521, 526, 533, 535, 551, 562, 569, 578, 586, 591, 605, 614, 615, 625, 632, 637, 639, 647, 650, 655, 659, 663, 674, 683, 692, 708, 719, 757, 764, 774, 784, 794, 796, 806, 851, 873, 935], "permittivity_that_each_adds": [0.01, 0.0, 0.01, 0.06, 0.01, 0.05, 0.06, 0.01, 0.01, 0.01, 0.08, 0.02, 0.05, 0.31, 0.14, 0.14, 0.06, 0.01, 0.06, 0.02, 0.04, 0.0, 0.01, 0.03, 0.03, 0.09, 0.02, 0.01, 0.26, 0.0, 0.01, 0.09, 0.03, 0.39, 0.33, 0.24, 0.01, 0.22, 0.21, 0.09, 0.37, 0.04, 0.32, 0.08, 0.2, 0.13, 0.07, 0.04, 0.02, 0.04, 0.03, 0.07, 0.03, 0.04, 0.01, 0.08, 0.1, 0.06, 0.06, 0.19, 0.01, 0.02, 0.06, 0.02, 0.05, 0.03, 0.03, 0.04, 0.02, 0.02, 0.05, 0.01, 0.04, 0.06, 0.02, 0.01, 0.02, 0.02], "other_optical_frequencies_cm-1": [], "highest_polar_longitudinal_frequency_cm-1": 981}, "ground_state": {"method": "r²SCAN", "program": "dft", "energy_above_hull_meV_per_atom": 53, "magnetic_order": "none"}, "notes_on_the_results": {"notes": ["Of the 5.73 that the ions add to the mean permittivity, 0.39 comes from the vibration at 458 cm⁻¹ (kinetic energy 71% O and 24% Al). The lowest vibration that adds 0.1 or more is at 320 cm⁻¹ (58% Al and 42% O), and adds 0.31. The polar vibrations' mean frequency, weighted by what each adds and taken over inverse squares, is 447 cm⁻¹. That leaves out those under 259 cm⁻¹, which together add only 0.10.", "The lowest optical vibration's kinetic energy is 52% Al and 48% O, and the highest one's 69% N, 15% O and 15% Al."]}, "run_times": {"this_property": ["r²SCAN DFPT Γ-point phonons, permittivity and Born charges with their ground state (27 atoms, 36 k-points, further k-points of its own for the field's response): 62 s on 16 vCPUs (AMD EPYC)."]}}